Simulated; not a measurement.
{"formula": "Y2Cr3Si4", "space_group": "P2_1/c", "property": "relaxed structure and formation energy", "method": {"name": "r²SCAN", "program": "dft", "known_error": "On magnetic metals in our tests, it missed measured formation enthalpies by 0.08 eV per atom and volumes by 2% on average. Its competing phases and elements may have used any of our builds. Put on one zero, their energies agreed within 0.13 meV per atom in nine of ten, but about one magnetic run in fifty ended in another state."}, "notes": ["A learned potential took the relaxation's first steps, and DFT finished it. No distortion of lower symmetry was looked for, except any that an order of spins or orbitals brings, so the crystal may be unstable against one.", "The hull is built from a list of measured and predicted phases of these elements, in the same method. Most of those were relaxed by a learned potential and then loosely by DFT, which in a few left the potential's cell as it was.", "In our tests the cohesive energies of 22 transition metals missed by 0.4 eV per atom on average, and a compound carries its elements' errors in proportion.", "The states at the Fermi level are averaged over about 0.1 eV.", "A label such as Cr1 counts that element's sites, in the structure's order.", "Our list of phases has no other structure of this formula, so none was compared.", "r²SCAN puts the magnetic metals Cr, Fe and Co too low in energy beside many of their compounds, so one that has been made can seem unstable, most of all where that element is among its competing phases. In our tests, the formation energies of CoSb, Co₂P, Zr₂Co, HfCo₂, FeGe, FeSi and Cr₃Si lay about 0.1 to 0.2 eV per atom above measured ones, but those of Pt's alloys with Cr or Fe (CrPt₃, FePt, FePt₃ and Fe₃Pt) lay about as far below.", "A non-collinear magnetic order, of which none was calculated, may be lower.", "r²SCAN can give a metal moments that are too large, or that the real one lacks, and can choose the wrong order.", "r²SCAN's large moments on Cr made several metals' volumes over 5% too large in our tests."], "caution": "Some of these results are doubtful; see the notes after them.", "structure": {"cell": {"a": 6.853, "b": 6.898, "c": 6.794, "beta": 109.49}, "sites": [["Y", "4e", 0.31, 0.1704, 0.436], ["Cr", "2a", 0, 0, 0], ["Cr", "4e", 0.2487, 0.6594, 0.25], ["Si", "4e", 0.0085, 0.6306, 0.8743], ["Si", "4e", 0.4083, 0.5491, 0.6264]], "relaxed_in": "r²SCAN", "before_relaxation": {"source": "a guess, made by putting other elements into another crystal's structure, and relaxing or resizing it with learned potentials", "space_group": "P2_1/c", "cell": {"a": 6.851, "b": 6.837, "c": 6.821, "beta": 109.56}, "sites": [["Y", "4e", 0.3104, 0.1707, 0.4374], ["Cr", "2a", 0, 0, 0], ["Cr", "4e", 0.2495, 0.6529, 0.2475], ["Si", "4e", 0.0106, 0.6375, 0.8736], ["Si", "4e", 0.4032, 0.5534, 0.6255]]}}, "values": {"formation_energy_eV_per_atom": -0.461, "energy_above_hull_meV_per_atom": 123, "cohesive_energy_eV_per_atom": 4.61, "band_gap_eV": 0.0, "states_at_fermi_level_per_eV_per_atom": 0.48, "unenhanced_sommerfeld_coefficient_mJ_per_K2_per_mol_of_atoms": 1.12, "density_g_per_cm3": 4.89, "volume_Å3_per_atom": 16.82, "magnetic_order": "antiferromagnetic", "kind_of_order_is_decided_in_this_method": true, "net_moment_μB_per_formula_unit": 0.0, "dimensions_of_bonding": 3, "is_polar": false, "nearest_neighbours_Å": {"Si–Si": 2.51, "Cr–Si": 2.54, "Y–Si": 2.83}, "neighbours": {"Y": "7 Si at 2.83 to 3.07 Å, 8 Cr at 3.24 to 3.72 Å and 3 Y (1 at 3.40 and 2 at 3.57 Å)", "Cr1": "6 Si (2 at 2.66, 2 at 2.68 and 2 at 2.69 Å), 4 Cr (2 at 2.99 and 2 at 3.06 Å) and 4 Y at 3.24 Å", "Cr2": "6 Si at 2.54 to 2.64 Å, 2 Cr at 2.99 and 3.06 Å and 2 Y at 3.24 and 3.28 Å", "Si1": "1 Si at 2.51 Å, 5 Cr at 2.54 to 2.69 Å and 3 Y (1 at 2.83, 1 at 2.86 and 1 at 2.89 Å)", "Si2": "1 Si at 2.54 Å, 4 Cr at 2.54 to 2.66 Å and 4 Y at 2.85 to 3.07 Å"}, "lowest_mixture_of_other_formulas": [{"formula": "YCr2Si2", "space_group": "I4/mmm", "share_of_atoms": 0.808, "formation_energy_eV_per_atom": -0.567, "structure_is_from": "the Materials Project"}, {"formula": "Y3Si5", "space_group": "P-62c", "share_of_atoms": 0.162, "formation_energy_eV_per_atom": -0.725, "structure_is_from": "our own calculations"}, {"formula": "CrSi2", "space_group": "I4/mmm", "share_of_atoms": 0.03, "formation_energy_eV_per_atom": -0.267, "structure_is_from": "the Materials Project"}], "energy_above_that_mixture_meV_per_atom": 123}, "notes_on_the_results": {"notes": ["The formation energy is relative to hcp Y (ferromagnetic in r²SCAN, unlike the real metal; the moments lower that metal by about 40 meV per Y atom), antiferromagnetic bcc Cr and diamond Si.", "The CrSi₂ in the mixture lies 21 meV per atom below a measured form, which is in space group P6_422 (COD 1532201).", "The relaxed crystal is itself among the listed phases, one built by analogy with a form of Y₂Mo₃Si₄.", "In its magnetic order, a distortion shifts atoms by up to 0.07 Å, which is averaged out in the structure that is given."]}, "run_times": {"relaxation_and_ground_state": ["The learned potential PET-OMat, first guess at the structure, which DFT may not use (18 atoms): 10 s on 4 vCPUs (Intel Xeon).", "r²SCAN single point, 2 runs (18 atoms, 36 k-points, spin-polarised): 49 s to 3.7 min each on 4 vCPUs (Intel Xeon).", "r²SCAN single point, 40 runs: from 11 s (18 atoms, 150 k-points, light settings) to 3.4 min (18 atoms, 150 k-points, spin-polarised, light settings) on 16 vCPUs, summing to 30 min.", "r²SCAN relaxation, 6 runs (18 atoms, spin-polarised): from 75 s (150 k-points, 6 steps) to 2.2 min (150 k-points, 8 steps) on 16 vCPUs (Intel Xeon), summing to 9.5 min.", "r²SCAN single point with band energies (18 atoms, 300 k-points, bands at 374 k-points, spin-polarised): 4.0 min on 16 vCPUs (Intel Xeon).", "Together these used 12 vCPU-hours."]}}